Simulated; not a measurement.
{"formula": "LiOH", "space_group": "P4/nmm", "property": "relaxed structure and ground state", "method": {"name": "vdW-DF-cx", "program": "VASP 6.6.1", "in_general": "The crystal is relaxed with density functional theory in VASP, a plane-wave PAW code, using vdW-DF-cx, a nonlocal van der Waals functional, with spin. DFT starts from a learned potential's guess (PET-MAD or PET-OMat) where that lies near the starting structure, and from the starting structure too where the guess goes far. A few collinear magnetic orders are tried wherever a moment survives, and the relaxation keeps the starting symmetry unless such an order lowers it. All this is at 0 K, for perfectly ordered crystals, without zero-point energy, spin–orbit coupling or a Hubbard U. VASP gives the energies, forces and stresses, and our own optimiser moves the atoms and the cell, with the stress corrected for the finite cutoff."}, "values": {"volume_Å3_per_atom": 9.17, "density_g_per_cm3": 1.45, "formation_energy_eV_per_atom": -1.563, "band_gap_eV": 4.2, "least_direct_gap_eV": 4.2, "magnetic_order": "none"}, "structure": {"origin_choice": 2, "cell": {"a": 3.568, "c": 4.321}, "sites": [["Li", "2a", 0.75, 0.25, 0], ["O", "2c", 0.25, 0.25, 0.1965], ["H", "2c", 0.25, 0.25, 0.4212]], "relaxed_in": "vdW-DF-cx", "starting_structure": "a measured one from the Crystallography Open Database", "before_relaxation": {"space_group": "P4/nmm", "origin_choice": 2, "cell": {"a": 3.546, "c": 4.334}, "sites": [["Li", "2a", 0.75, 0.25, 0], ["O", "2c", 0.25, 0.25, 0.1941], ["H", "2c", 0.25, 0.25, 0.4072]]}}, "measured": ["Measured at an unlisted temperature: a = 3.546 Å and c = 4.334 Å (Wyckoff, Crystal Structures, volume 1, 1963; COD 9008958). The relaxed volume is 0.9% larger. In the measured cell, the relaxed fractional coordinates put every atom within 0.07 Å of its measured place."], "notes_on_the_results": {"notes": ["Relaxed LiOH: space group P4/nmm, 6 atoms in the primitive cell, 9.17 Å³ per atom, 1.45 g/cm³", "Neighbours: Li has 4 O at 1.98 Å [LiO₄, with angles of 101 and 129°]. O has 1 H at 0.97 Å and 4 Li at 1.98 Å. H has 1 O at 0.97 Å, and faces 4 O at 3.02 Å (O–H···O 123°, beyond van der Waals contact). The shortest Li–Li distance is 2.52 Å.", "The strongest bonds, judged by their lengths, form layers, and the shortest contact between those is H–H at 2.61 Å. Between atoms other than H it is O–O at 3.64 Å.", "Formation energy: −1.563 eV per atom, from bcc Li (space group Im-3m), O₂ molecules and H₂ molecules.", "Magnetism: no moments survive from a start with parallel spins.", "Band gap (vdW-DF-cx): 4.20 eV, direct, at Γ."]}, "run_times": {"this_calculation": ["VASP, vdW-DF-cx single point (6 atoms, 5×5×5 k-mesh, spin-polarised, light settings): 17 s on 16 vCPUs (AMD EPYC).", "The learned potential PET-OMat, finite-difference Hessian to precondition DFT's relaxation, 2 runs (6 atoms): 11 s each on 4 vCPUs (AMD EPYC).", "VASP, vdW-DF-cx relaxation, 2 runs (6 atoms): 34 s (5×5×5 k-mesh, 4 steps) and 47 s (360 k-points, 3 steps) on 16 vCPUs (AMD EPYC).", "VASP, vdW-DF-cx single point with band energies (6 atoms, 150 k-points, bands at 116 k-points): 19 s on 16 vCPUs (AMD EPYC).", "Together these used 33 vCPU-minutes."]}}